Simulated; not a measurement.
{"formula": "Ba2La4CuPtO10", "space_group": "Cmmm", "property": "Bader charges", "method": {"name": "r²SCAN+U (U = 3 eV on Cu), with Bader's analysis of the density", "program": "our DFT code", "known_error": "In our tests on over 100 crystals, our DFT code's and VASP's mean charges of an element differed by 0.01 e in the median, and by about 0.3 e at most, in perchlorates, where our DFT code's match a calculation with all the electrons."}, "notes": ["Sites are numbered by element in the order of the structure's list, and are given only where an element's atoms differ by 0.05 e or more.", "A Bader charge is not an oxidation state: in a salt it's usually smaller, and in an alloy it also counts how the atoms share the space.", "Our own script averages the atoms' charges, and gives any maximum of the density on a bond between two like atoms of a non-metal or metalloid to those atoms.", "The values leave out spin–orbit coupling.", "The remaining notes are on the crystal's structure and ground state.", "In our tests on ten oxides and oxychlorides of divalent Cu, the gap in r²SCAN with a U missed measured ones by 0.4 eV on average, and was from 1.0 too narrow to 0.4 too wide.", "With spin–orbit coupling a gap in r²SCAN+U is usually too narrow, so it needn't be nearer the real one than the gap without.", "r²SCAN+U can choose the wrong magnetic order, or give one to a crystal that really has none.", "Where Cu is beyond divalent, the gap and the moments can be false: r²SCAN with a U gave both to LaCuO₃, whose films are paramagnetic metals (Wang et al., arXiv:2504.07369, 2025)."], "caution": "The crystal's structure or ground state is in some doubt; see the notes after the results.", "structure": {"cell": {"a": 9.687, "b": 9.766, "c": 5.905}, "sites": [["Ba", "4e", 0.25, 0.25, 0], ["La", "4h", 0.1724, 0, 0.5], ["La", "4j", 0, 0.3229, 0.5], ["Cu", "2a", 0, 0, 0], ["Pt", "2b", 0.5, 0, 0], ["O", "4f", 0.25, 0.25, 0.5], ["O", "8n", 0, 0.1376, 0.2395], ["O", "8o", 0.3557, 0, 0.2437]], "relaxed_in": "r²SCAN+U (U = 3 eV on Cu)", "starting_structure": "a calculated one from the Materials Project"}, "values": {"mean_charges_e": {"Ba": 1.56, "La": 2.08, "Cu": 1.01, "Pt": 0.7, "O": -1.31}, "charges_of_unlike_sites_e": {"O1": -1.41, "O2": -1.33, "O3": -1.26}, "mean_basin_volumes_Å3": {"Ba": 23.6, "La": 17.3, "Cu": 12.1, "Pt": 18.8, "O": 13.2}}, "ground_state": {"method": "r²SCAN+U", "program": "our DFT code", "energy_above_hull_meV_per_atom": 0, "magnetic_order": "ferromagnetic", "kind_of_order_is_decided_in_this_method": false}, "notes_on_the_results": {"notes": ["The remaining notes are on the crystal's structure and ground state.", "The magnetic order is undecided, since the lowest states are too close to rank with confidence."]}, "run_times": {"this_property": ["Our DFT code, r²SCAN+U single point with Bader charges (18 atoms, 128 k-points, spin-polarised): 36 s on 16 vCPUs (AMD EPYC)."]}}